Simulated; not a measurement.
{"step": "Ti(NH2)Br2* → TiBr2* + NH2*", "face": "TiN(100)", "about": "Part of a network of reactions for the thermal atomic layer deposition of TiN on itself. The slab was cut from the crystal at rev-vdW-DF2's lattice (a = 4.230 Å), and is 6.4 Å thick, with its lowest 50% of atoms held and N and Ti outermost. In rev-vdW-DF2 it had the lowest surface energy of 6 endings with the film's own formula, of 6 low-index faces that aren't polar, each in its smallest cell. In rev-vdW-DF2's tests of this slab with Cl, CO and an adatom, a finer k-mesh than the energies' moved an energy of adsorption by up to 0.03 eV (1.4%), a wider cell (where the site was the same) by 0.010 eV (0.5%), and more held layers by 0.12 eV (6.2%), where the percentages are of those energies' mean size. Its low work function can bring the program's warning of density in the vacuum, but 7.5 Å more vacuum moved the energies of NH₃, NH₂ and Br by under 0.001 eV (0.1% of their binding). Vibrations are taken on a rigid slab, so by the reduced mass the stretch of a bond to one of its N, other than H's, can be a quarter or more too low.", "method": "Plane-wave PAW DFT in our DFT code. rev-vdW-DF2 made the structures and vibrations, from starts that learned potentials proposed, and r²SCAN+rVV10, optB88-vdW and RPBE are single points on those structures. optB88-vdW is close kin to rev-vdW-DF2, so their agreement shows little, and RPBE has no dispersion, so it binds large fragments too weakly. A star marks what is adsorbed. Each fragment is alone in its cell on a clean face, where a film that grows is crowded and rough. Energies are electronic, with no zero-point energy unless they say so. The slab is Ti48N48, with its lowest 48 atoms held, in a cell of 1.07 nm² by 22.5 Å, with a dipole correction. Its k-mesh is 2×2 shifted for structures and 3×3 for energies, which are extrapolated from a Gaussian smearing of 0.2 eV. Each energy had a search for lower electronic states. rev-vdW-DF2's also tested for a magnet, and the other methods have spin only where it found one. Wavenumbers are with the slab held still, so by the reduced mass the stretch of a bond to one of its atoms is too low, by up to about half where that atom is much the lighter. Reactants and products are each at their lowest found, and apart, from runs that aren't among those timed here. Atoms count as bonded within 1.22 times the sum of their covalent radii plus 0.1 Å, and hollows of different stacking aren't told apart.", "search": "The learned potential PET-MAD began 18 scans and 40 guesses with the bonds half made, and refined the lowest, which it also tried at 24 other places. Another learned potential climbed from 32 copies of the lowest tops. DFT tried 1 of the lowest paths, and a lower one may exist. Moves between sites and conformers are taken to be faster than the step. One calculator jumped between all these structures, which is the likely cause of any warning on its trajectory's energy.", "known_errors": ["Against 15 barriers of small molecules on Ru, Rh, Ir and NiAl, derived from measurements (three are those of functionals that match molecular beams, one of them RPBE), the mean absolute error was 0.41 eV (46% of the mean size) in rev-vdW-DF2, 0.50 (55%) in r²SCAN+rVV10, 0.35 (39%) in optB88-vdW and 0.16 (18%) in RPBE. On average rev-vdW-DF2 put the 7 from the gas 0.56 eV (77%) too low, the 5 splittings on the surface 0.29 eV (31%) too low and the 3 recombinations 0.28 eV (22%) too high. In rev-vdW-DF2, 29 differences between them of over 0.2 eV (0.87 on average) were 58% off, and 86% had the right sign. So rev-vdW-DF2 missed our pass mark (0.2 eV and 25%, with differences under 50% off and 85% right in sign). RPBE met it. Trends between faces are barely tested. No measured case had a halogen, a precursor or a large ligand, or was on Mo or a silicide.", "In all 26 whole reactions that were checked against tabulated enthalpies (of metal halides, carbonyls and RuO₄), all four methods put the way from the gaseous precursor to the film too far uphill, by a mean 1.6 to 1.9 eV a molecule (47% to 57% of the mean size). Their spread doesn't show this error, and how it's shared among the steps is unknown.", "A random 162 steps were searched again on PET-MAD alone, about three times as hard and from another seed. In rev-vdW-DF2 its top was over 0.1 eV lower (about 14% of a typical barrier) in 24, and that much higher in 11. Only 10 of the lower ones were converged saddles that lead to the products, and those were at most 0.5 eV lower.", "As a test of the program alone, VASP made r²SCAN+rVV10 single points on the same structures for 1099 steps of smaller fragments without spin. Its barriers differed from our DFT code's by a mean 0.004 eV (0.6% of their mean size), and by at most 0.03."], "outcome": "The top is a saddle that was converged on DFT's forces, with a negative curvature along its mode. DFT relaxations from its two sides gave the structures before and after it. Those could stop at 0.05 eV/Å, so either may be a shelf and no true minimum.", "top_above_the_reactants_eV": {"rev-vdW-DF2": 1.36, "r²SCAN+rVV10": 1.25, "optB88-vdW": 1.33, "RPBE": 1.34, "range": "0.11 eV, 8% of their mean size (0.11 eV without RPBE)"}, "reaction_energy_eV": {"rev-vdW-DF2": 1.22, "r²SCAN+rVV10": 1.12, "optB88-vdW": 1.15, "RPBE": 1.05, "range": "0.17 eV, 15% of their mean size (0.10 eV without RPBE)", "signs": "agree"}, "rates": {"about": "By transition-state theory, at kT/h over the highest in free energy of the top and the two sides, with no tunnelling, diffusion or count of equivalent paths. Where two fragments meet, a constant is per site, and is to be multiplied by both coverages. The adsorbate's atoms vibrate harmonically on a rigid slab, with imaginary modes and those under 50 cm⁻¹ raised to that, which understates the entropy of what is loosely bound.", "°C": [200, 300, 400], "forward": {"rev-vdW-DF2_zero_point_change_to_the_top_eV": -0.01, "rev-vdW-DF2_prefactor_over_the_top_at_300_°C_per_s": "4.1e+12", "log10_rate_constant_per_s": {"rev-vdW-DF2": [-1.8, 0.7, 2.5], "r²SCAN+rVV10": [-0.6, 1.7, 3.3], "optB88-vdW": [-1.4, 1.0, 2.8], "RPBE": [-1.5, 1.0, 2.7], "range": [1.2, 1.0, 0.8], "range_without_RPBE": [1.2, 1.0, 0.8]}}, "backward": {"rev-vdW-DF2_zero_point_change_to_the_top_eV": 0.03, "rev-vdW-DF2_prefactor_over_the_top_at_300_°C_per_s": "1.1e+12", "log10_rate_constant_per_s": {"rev-vdW-DF2": [10.2, 10.5, 10.7], "r²SCAN+rVV10": [10.4, 10.7, 10.8], "optB88-vdW": [9.9, 10.2, 10.5], "RPBE": [8.8, 9.3, 9.7], "range": [1.6, 1.4, 1.1], "range_without_RPBE": [0.5, 0.5, 0.3]}}}, "in_rev-vdW-DF2": {"apart": {"Ti(NH2)Br2*": "Ti to 1 N and 4 Ti; Br to 1 Ti (×2); N to 1 Ti", "TiBr2*": "Ti to 1 N and 4 Ti; Br to 1 Ti (×2)", "NH2*": "N to 1 Ti"}, "along_the_path": {"before": {"eV_against_the_top_on_the_structures_mesh": -1.38, "parting_Ti1–N4_Å": 2.01, "bonded": "Ti to 1 N and 4 Ti; Br to 1 Ti (×2); N to 1 Ti"}, "top": {"eV_against_the_top_on_the_structures_mesh": 0.0, "parting_Ti1–N4_Å": 3.0, "bonded": "Ti to 1 N and 4 Ti; Br to 1 Ti (×2); N to 2 Ti"}, "after": {"eV_against_the_top_on_the_structures_mesh": -0.07, "parting_Ti1–N4_Å": 3.6, "bonded": "Ti to 1 N and 4 Ti; Br to 1 Ti (×2); N to 2 Ti"}}, "at_the_top": {"bonds_to_the_slab_Å": {"Ti1–N(s)": [1.92], "Ti1–Ti(s)": [2.79, 2.98, 3.02, 3.18], "Br2–Ti(s)": [2.82], "Br3–Ti(s)": [2.82], "N4–Ti(s)": [2.23, 2.38]}, "own_bonds_Å": {"Ti1–Br2": 2.48, "Ti1–Br3": 2.46, "N4–H5": 1.03, "N4–H6": 1.03}, "bader_charge_e": -0.56, "bader_charges_e": {"Ti1": 1.33, "Br2": -0.65, "Br3": -0.65, "N4": -1.23, "H5": 0.31, "H6": 0.33}, "work_function_eV": {"clean": 3.17, "with_it": 3.77}, "d_band_centre_of_the_bonded_atoms_when_clean_eV": 0.79, "moment_of_the_cell_μB": 1.08, "largest_move_of_a_slab_atom_Å": 0.2, "wavenumbers_cm-1": "120i 46 53 66 85 93 103 163 242 318 326 367 570 663 754 1480 3321 3419", "structure_Å": "Ti1 0.00 0.00 1.96; Br2 0.14 -2.35 2.73; Br3 -0.63 2.23 2.76; N4 2.97 -0.37 1.83; H5 3.46 0.30 2.44; H6 2.63 -1.14 2.42; Ti(s) -2.39 -0.43 -0.10; Ti(s) 0.16 -2.17 -0.08; Ti(s) 1.95 0.40 0.01; Ti(s) -0.66 2.15 -0.06; N(s) -0.22 0.00 0.05; Ti(s) 4.25 -1.20 0.01"}}, "run_times": ["a search for a fragment's poses with the learned potential PET-MAD (102 atoms): 346 s on 16 vCPUs (AMD EPYC).", "a search for a step's saddles with the learned potential PET-MAD (102 atoms): 793 s on 16 vCPUs (AMD EPYC).", "rev-vdW-DF2 search for a saddle and its ends in our DFT code, with the learned potential PET-MAD choosing the steps (102 atoms): 1,178 s on 16 vCPUs (Intel Xeon).", "rev-vdW-DF2 relaxation of a slab in our DFT code (96 atoms): 72 s on 16 vCPUs (Intel Xeon).", "rev-vdW-DF2 single point on a slab in our DFT code, with a search for lower electronic states, 2 runs (96 atoms): 50 to 317 s each on 16 vCPUs (AMD EPYC, Intel Xeon).", "r²SCAN+rVV10 single point on a slab in our DFT code, with a search for lower electronic states (96 atoms): 131 s on 16 vCPUs (AMD EPYC).", "optB88-vdW single point on a slab in our DFT code, with a search for lower electronic states (96 atoms): 105 s on 16 vCPUs (Intel Xeon).", "RPBE single point on a slab in our DFT code, with a search for lower electronic states (96 atoms): 47 s on 16 vCPUs (Intel Xeon).", "searches for saddles and their ends with a learned potential, and not DFT (102 atoms): 20 s on one shared H100.", "rev-vdW-DF2 single point on a slab in our DFT code, with a search for lower electronic states (102 atoms): 203 s on 32 vCPUs (Intel Xeon).", "r²SCAN+rVV10 single point on a slab in our DFT code, with a search for lower electronic states (102 atoms): 338 s on 32 vCPUs (AMD EPYC).", "optB88-vdW single point on a slab in our DFT code, with a search for lower electronic states (102 atoms): 615 s on 32 vCPUs (Intel Xeon).", "RPBE single point on a slab in our DFT code, with a search for lower electronic states (102 atoms): 198 s on 32 vCPUs (Intel Xeon).", "rev-vdW-DF2 force constants of an adsorbate by finite differences in our DFT code (102 atoms): 1,951 s on 16 vCPUs (Intel Xeon)."]}